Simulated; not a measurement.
{"formula": "CaGa2GeO6", "space_group": "C2/c", "property": "large polarons", "method": {"name": "r²SCAN, by Fröhlich's model and Feynman's solution of it, from the band masses, the Born charges and the vibrations at Γ", "program": "dft", "known_error": "In our tests on six simple semiconductors and halides, the electrons' coupling lay within 20% of the value that follows from measurements in five (listed by Devreese, arXiv:cond-mat/0004497) and was half of it in CuCl (whose measured phonon we took from memory), and holes, edges of d or f bands and compounds of Pb, Bi or Po weren't tested."}, "notes": ["Masses are in electron masses, at the polar phonons' energy from each band edge, and α is the Fröhlich coupling. The model leaves out short-range forces, which can trap a carrier whatever its α.", "Here k is in the reciprocal vectors of the cell that is given.", "The remaining notes are on the crystal's structure and ground state.", "The gap in r²SCAN is typically 20 to 30% too narrow, by our tests."], "caution": "Some of these results are doubtful; see the notes after them.", "values": {"electron_frohlich_coupling": null, "electron_polaron_binding_meV": null, "electron_polaron_mass_m_e": null, "hole_frohlich_coupling": null, "hole_polaron_binding_meV": null, "hole_polaron_mass_m_e": null, "mean_longitudinal_polar_phonon_meV": null}, "structure": {"cell": {"a": 8.932, "b": 10.875, "c": 5.921, "beta": 115.54}, "sites": [["Ca", "4e", 0, 0.1043, 0.25], ["Ga", "8f", 0.132, 0.4216, 0.1642], ["Ge", "4e", 0, 0.8087, 0.25], ["O", "8f", 0.0987, 0.2581, 0.0459], ["O", "8f", 0.1221, 0.4402, 0.4727], ["O", "8f", 0.1279, 0.084, 0.6896]], "relaxed_in": "r²SCAN", "starting_structure": "a calculated one from the Alexandria database"}, "ground_state": {"method": "r²SCAN", "program": "dft", "energy_above_hull_meV_per_atom": 91, "magnetic_order": "none"}, "notes_on_the_results": {"notes": ["A vibration at Γ is imaginary, at 36i cm⁻¹, so the crystal would distort. That vibration's kinetic energy is 67% Ca and 23% O.", "ε∞ is 3.20. What follows is for the undistorted crystal, and leaves out any vibration that stays imaginary with the long wave's own field. By the others, 1/ε∞ − 1/ε₀, as a mean over directions, is 0.234. The longitudinal polar modes that screen most lie between 10 and 106 meV. One mean stands for them only roughly. Of all this, only ε∞ counts as a value.", "Electrons, at Γ: the conductivity mass is 0.38, and α uses ⟨√m⟩² = 0.38. Summed over the polar modes, α is 2.72, and with a mean phonon of 46 meV the length √(ħ/2mω) is 14.8 Å. The polaron is bound by 130 meV, and its mass is 0.65. None of these numbers for the electrons counts as a value, since the crystal would distort.", "Holes, at the zone-boundary point k = (0, 1, 0): the conductivity mass is 5.6, and α uses ⟨√m⟩² = 7.0. Summed over the polar modes, α is 11.56, and with a mean phonon of 46 meV the length √(ħ/2mω) is 3.4 Å. The polaron is bound by 791 meV, and its mass is 3100. With the band's anisotropy, the coupling is taken to add to the polaron's mass as α = 13.88 would in a round band. By direction and band, the masses run from about 3.1 to 16 or more, so one mass stands for them only roughly. The polaron's binding and mass are unsure, since so strongly coupled a carrier may well trap itself and hop, which a large polaron's model doesn't describe. None of these numbers for the holes counts as a value, since the crystal would distort."]}, "run_times": {"this_property": ["r²SCAN DFPT Γ-point phonons, permittivity and Born charges with their ground state (20 atoms, 36 k-points, further k-points of its own for the field's response): 60 s on 16 vCPUs (Intel Xeon).", "r²SCAN single point with band energies, 2 runs (20 atoms, 36 k-points, bands at 105 k-points): 17 to 20 s each on 16 vCPUs (Intel Xeon).", "Together these used 26 vCPU-minutes."]}}